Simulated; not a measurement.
{"formula": "Rb2K2HgP2", "space_group": "R-3m", "property": "Bader charges", "method": {"name": "r²SCAN+rVV10, with Bader's analysis of the density", "program": "our DFT code", "known_error": "In our tests on over 100 crystals, our DFT code's and VASP's mean charges of an element differed by 0.01 e in the median, and by about 0.3 e at most, in perchlorates, where our DFT code's match a calculation with all the electrons."}, "notes": ["A Bader charge is not an oxidation state: in a salt it's usually smaller, and in an alloy it also counts how the atoms share the space.", "Our own script averages the atoms' charges, and gives any maximum of the density on a bond between two like atoms of a non-metal or metalloid to those atoms.", "The values leave out spin–orbit coupling.", "The remaining notes are on the crystal's structure and ground state.", "Without spin–orbit coupling, a narrow gap in r²SCAN+rVV10 of a compound of Sb, Te, Hg or Tl can be too wide as well as too narrow."], "structure": {"cell": {"a": 5.681, "c": 27.917}, "sites": [["Rb", "6c", 0, 0, 0.2065], ["K", "6c", 0, 0, 0.3862], ["Hg", "3a", 0, 0, 0], ["P", "6c", 0, 0, 0.0854]], "relaxed_in": "r²SCAN+rVV10", "starting_structure": "a calculated one, made by putting other elements into a structure from the Materials Project or the Crystallography Open Database and relaxing it with the learned potential PET-OMat"}, "values": {"mean_charges_e": {"Rb": 0.73, "K": 0.76, "Hg": -0.36, "P": -1.31}, "mean_basin_volumes_Å3": {"Rb": 32.7, "K": 25.8, "Hg": 42.7, "P": 46.9}}, "ground_state": {"method": "r²SCAN+rVV10", "program": "our DFT code", "energy_above_hull_meV_per_atom": 2, "magnetic_order": "none"}, "notes_on_the_results": {"notes": ["The basins leave out 3% of the cell, where the density is under 0.001 electrons per bohr³."]}, "run_times": {"this_property": ["Our DFT code, r²SCAN+rVV10 single point with Bader charges (7 atoms, 196 k-points): 42 s on 4 vCPUs (Intel Xeon)."]}}